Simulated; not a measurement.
{"series": "CCHCH(C)O* → CCHCHO* + C*, on the clean faces of conductors", "what_changes": "the face", "about": "These values are gathered from the members' own records, and the series may have further members that aren't given here. A pair of members is compared in the methods that have both. The methods disagree on it if two put it in opposite orders, each by more than any stated margin, and it's otherwise too close to tell if one is within that margin. Signs are counted likewise. A percentage is null where the mean size is within the margin. Agreement between methods doesn't show that they're right.", "quantities": [{"quantity": "the reaction's energy, in eV", "methods_and_checks": ["Plane-wave PAW DFT. rev-vdW-DF2 made the structures and vibrations, from starts that learned potentials proposed, and r²SCAN+rVV10, optB88-vdW and RPBE are single points on those structures. optB88-vdW is close kin to rev-vdW-DF2, so their agreement shows little, and RPBE has no dispersion, so it binds large fragments too weakly. A star marks what is adsorbed. Each fragment is alone in its cell on a clean face, where a film that grows is crowded and rough. Energies are electronic, with no zero-point energy unless they say so. Against 9 binding energies of H, O and small molecules on Ru, Rh and Ir, derived from measurements, the mean absolute error was 0.33 eV (29% of the mean size) in rev-vdW-DF2, 0.49 (43%) in r²SCAN+rVV10, 0.33 (29%) in optB88-vdW and 0.29 (25%) in RPBE. In rev-vdW-DF2, all of them were too strong. RPBE's error is mostly that of NH₃ and two alkanes, which it binds too weakly or not at all. In rev-vdW-DF2, 7 differences between them of over 0.2 eV (0.61 on average) were 25% off, and 100% had the right sign. So rev-vdW-DF2 missed our pass mark (0.2 eV and 25%, with differences under 50% off and 85% right in sign). Trends between faces are barely tested. No measured case had a halogen, a precursor or a large ligand, or was on Mo or a compound."], "members": [{"member": "Ir(111)", "rev-vdW-DF2": -0.81, "r²SCAN+rVV10": -0.94, "optB88-vdW": -0.86, "RPBE": -0.85}, {"member": "Ru(0001)", "rev-vdW-DF2": -0.73, "r²SCAN+rVV10": -0.82, "optB88-vdW": -0.81, "RPBE": -0.89}], "agreement": {"margin": 0.05, "all methods but RPBE": {"on_each_member's_sign": {"agree": 2, "disagree": 0}, "on_each_pair's_order": {"agree": 0, "disagree": 0, "too_close_to_tell": 1}}, "all methods": {"on_each_member's_sign": {"agree": 2, "disagree": 0}, "on_each_pair's_order": {"agree": 0, "disagree": 0, "too_close_to_tell": 1}}, "r²SCAN+rVV10 against rev-vdW-DF2": {"on_each_member's_sign": {"agree": 2, "disagree": 0}, "on_each_pair's_order": {"agree": 1, "disagree": 0}, "mean_difference": -0.11, "mean_absolute_difference_as_percent_of_the_mean_size": 14.3, "mean_absolute_difference_in_changes_between_members_as_percent_of_their_mean_size": 50.0}, "optB88-vdW against rev-vdW-DF2": {"on_each_member's_sign": {"agree": 2, "disagree": 0}, "on_each_pair's_order": {"agree": 0, "disagree": 0, "too_close_to_tell": 1}, "mean_difference": -0.065, "mean_absolute_difference_as_percent_of_the_mean_size": 8.4, "mean_absolute_difference_in_changes_between_members_as_percent_of_their_mean_size": 37.5}, "RPBE against rev-vdW-DF2": {"on_each_member's_sign": {"agree": 2, "disagree": 0}, "on_each_pair's_order": {"agree": 0, "disagree": 0, "too_close_to_tell": 1}, "mean_difference": -0.1, "mean_absolute_difference_as_percent_of_the_mean_size": 13.0, "mean_absolute_difference_in_changes_between_members_as_percent_of_their_mean_size": 150.0}}}, {"quantity": "the barrier, as the rise from the reactants to the highest of them, the top and the products, in eV", "methods_and_checks": ["Plane-wave PAW DFT. rev-vdW-DF2 made the structures and vibrations, from starts that learned potentials proposed, and r²SCAN+rVV10, optB88-vdW and RPBE are single points on those structures. optB88-vdW is close kin to rev-vdW-DF2, so their agreement shows little, and RPBE has no dispersion, so it binds large fragments too weakly. A star marks what is adsorbed. Each fragment is alone in its cell on a clean face, where a film that grows is crowded and rough. Energies are electronic, with no zero-point energy unless they say so. Against 15 barriers of small molecules on Ru, Rh, Ir and NiAl, derived from measurements (three are those of functionals that match molecular beams, one of them RPBE), the mean absolute error was 0.41 eV (46% of the mean size) in rev-vdW-DF2, 0.50 (55%) in r²SCAN+rVV10, 0.35 (39%) in optB88-vdW and 0.16 (18%) in RPBE. On average rev-vdW-DF2 put the 7 from the gas 0.56 eV (77%) too low, the 5 splittings on the surface 0.29 eV (31%) too low and the 3 recombinations 0.28 eV (22%) too high. In rev-vdW-DF2, 29 differences between them of over 0.2 eV (0.87 on average) were 58% off, and 86% had the right sign. So rev-vdW-DF2 missed our pass mark (0.2 eV and 25%, with differences under 50% off and 85% right in sign). RPBE met it. Trends between faces are barely tested. No measured case had a halogen, a precursor or a large ligand, or was on Mo or a silicide."], "members": [{"member": "Ir(111)", "rev-vdW-DF2": 0.55, "r²SCAN+rVV10": 0.57, "optB88-vdW": 0.51, "RPBE": 0.55}, {"member": "Ru(0001)", "rev-vdW-DF2": 0.7, "r²SCAN+rVV10": 0.72, "optB88-vdW": 0.7, "RPBE": 0.65}], "agreement": {"margin": 0.05, "all methods but RPBE": {"on_each_member's_sign": {"agree": 2, "disagree": 0}, "on_each_pair's_order": {"agree": 1, "disagree": 0}}, "all methods": {"on_each_member's_sign": {"agree": 2, "disagree": 0}, "on_each_pair's_order": {"agree": 1, "disagree": 0}}, "r²SCAN+rVV10 against rev-vdW-DF2": {"on_each_member's_sign": {"agree": 2, "disagree": 0}, "on_each_pair's_order": {"agree": 1, "disagree": 0}, "mean_difference": 0.02, "mean_absolute_difference_as_percent_of_the_mean_size": 3.2, "mean_absolute_difference_in_changes_between_members_as_percent_of_their_mean_size": 0.0}, "optB88-vdW against rev-vdW-DF2": {"on_each_member's_sign": {"agree": 2, "disagree": 0}, "on_each_pair's_order": {"agree": 1, "disagree": 0}, "mean_difference": -0.02, "mean_absolute_difference_as_percent_of_the_mean_size": 3.2, "mean_absolute_difference_in_changes_between_members_as_percent_of_their_mean_size": 26.7}, "RPBE against rev-vdW-DF2": {"on_each_member's_sign": {"agree": 2, "disagree": 0}, "on_each_pair's_order": {"agree": 1, "disagree": 0}, "mean_difference": -0.025, "mean_absolute_difference_as_percent_of_the_mean_size": 4.0, "mean_absolute_difference_in_changes_between_members_as_percent_of_their_mean_size": 33.3}}}]}